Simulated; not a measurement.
{"formula": "HoScO3", "space_group": "Pnma", "property": "phonon spectrum", "method": {"name": "harmonic phonons by finite displacements in r²SCAN", "program": "Our DFT code for the forces and phonopy 4.13 for the interpolation, with our own scripts for the force constants and sums", "known_error": "In our tests of r²SCAN on insulators without moments, the highest optical frequency at Γ, without any longitudinal shift, was typically 1.3% from the measured one (91 crystals) and the entropy at 298 K 1.2% (62), with nine in ten within about 6 and 4%, but one soft polar mode was 30% too low."}, "notes": ["The force constants are from frozen waves at 8 distinct wavevectors, on a superlattice that is at least 10 Å across.", "The LO–TO splitting is from Born charges and ε∞ found by perturbation theory in our DFT code with r²SCAN.", "The optical frequencies at Γ are without the shift of the longitudinal modes.", "The sums over the modes are given whether or not the crystal survives to each temperature, and leave out anharmonicity and thermal expansion.", "The sums also lack the part of the 4f electrons that are held in the core.", "An instability between the calculated wavevectors could be missed, as could a weak one to a uniform strain.", "The Debye temperature is that of a Debye spectrum with the same mean frequency, and can lie far from the usual one, which rests on the sound waves.", "The dispersion's lines are in the reciprocal axes of the conventional cell, and run from Γ up to the wave that doubles the primitive cell. A point with * is interpolated, which is least sure for the lowest branches, and can make a real mode imaginary. At ζ = 0 the longitudinal modes have their shift for that direction.", "Wavevectors q are in the reciprocal axes of the conventional cell.", "Our tests of these vibrations against measurement had no crystal with a partly filled 4f shell in the core.", "The remaining notes are on the crystal's structure and ground state.", "Ho is calculated as trivalent, with its 4f electrons held in the core, so their moment and levels are left out. Its PAW file is pslibrary's, regenerated with an added f projector that was set by agreement with VASP.", "The gap in r²SCAN is usually too narrow, but the 4f levels that are left out, above all Pr's and Tb's, can really lie inside a wide gap, and make the real one narrower still."], "caution": "The crystal's structure or ground state is in some doubt; see the notes after the results.", "structure": {"cell": {"a": 5.691, "b": 7.894, "c": 5.388}, "sites": [["Ho", "4c", 0.064, 0.25, 0.4789], ["Sc", "4a", 0, 0, 0], ["O", "4c", 0.4416, 0.25, 0.6327], ["O", "8d", 0.1933, 0.5694, 0.6903]], "relaxed_in": "r²SCAN", "starting_structure": "a measured one from the Crystallography Open Database"}, "values": {"has_imaginary_modes": false, "highest_frequency_cm-1": 705, "optical_frequencies_at_gamma_cm-1": [78, 96, 99, 109, 110, 110, 112, 114, 126, 154, 160, 173, 192, 199, 220, 221, 242, 250, 255, 281, 291, 293, 295, 300, 320, 328, 340, 346, 347, 350, 359, 377, 384, 385, 393, 396, 432, 446, 446, 449, 454, 470, 470, 472, 479, 481, 498, 508, 513, 516, 518, 553, 554, 570, 606, 670, 671], "highest_longitudinal_frequency_at_gamma_cm-1": 705, "frequencies_at_zone_boundary_cm-1": {"q = (1/2, 0, 1/2)": [26, 26, 81, 81, 102, 102, 102, 102, 110, 110, 164, 164, 171, 171, 214, 214, 219, 219, 220, 220, 249, 249, 257, 257, 262, 262, 315, 315, 338, 338, 350, 350, 357, 357, 399, 399, 409, 409, 418, 418, 434, 434, 440, 440, 458, 458, 471, 471, 503, 503, 505, 505, 540, 540, 593, 593, 648, 648, 654, 654], "q = (0, 0, 1/2)": [59, 59, 80, 80, 90, 90, 92, 92, 114, 114, 144, 144, 152, 152, 200, 200, 216, 216, 235, 235, 258, 258, 282, 282, 298, 298, 308, 308, 333, 333, 346, 346, 370, 370, 382, 382, 384, 384, 421, 421, 433, 433, 453, 453, 453, 453, 477, 477, 494, 494, 497, 497, 553, 553, 579, 579, 657, 657, 676, 676], "q = (1/2, 1/2, 0)": [62, 62, 62, 62, 99, 99, 99, 99, 126, 126, 126, 126, 192, 192, 192, 192, 246, 246, 246, 246, 267, 267, 267, 267, 300, 300, 300, 300, 346, 346, 346, 346, 358, 358, 358, 358, 418, 418, 418, 418, 439, 439, 439, 439, 475, 475, 475, 475, 512, 512, 512, 512, 545, 545, 545, 545, 670, 670, 670, 670], "q = (1/2, 0, 0)": [66, 66, 79, 79, 92, 92, 104, 104, 120, 120, 136, 136, 149, 149, 218, 218, 224, 224, 239, 239, 256, 256, 283, 283, 300, 300, 307, 307, 330, 330, 342, 342, 372, 372, 383, 383, 384, 384, 415, 415, 446, 446, 451, 451, 471, 471, 472, 472, 504, 504, 520, 520, 548, 548, 550, 550, 651, 651, 686, 686], "q = (0, 1/2, 0)": [67, 67, 70, 70, 78, 78, 106, 106, 124, 124, 137, 137, 149, 149, 185, 185, 218, 218, 237, 237, 261, 261, 270, 270, 304, 304, 314, 314, 332, 332, 344, 344, 370, 370, 372, 372, 406, 406, 419, 419, 448, 448, 450, 450, 477, 477, 488, 488, 509, 509, 520, 520, 532, 532, 548, 548, 633, 633, 672, 672], "q = (0, 1/2, 1/2)": [73, 73, 83, 83, 90, 90, 100, 100, 108, 108, 120, 120, 170, 170, 191, 191, 227, 227, 256, 256, 259, 259, 271, 271, 297, 297, 305, 305, 332, 332, 351, 351, 365, 365, 368, 368, 408, 408, 411, 411, 439, 439, 448, 448, 455, 455, 482, 482, 491, 491, 499, 499, 549, 549, 579, 579, 662, 662, 673, 673], "q = (1/2, 1/2, 1/2)": [85, 85, 85, 85, 91, 91, 91, 91, 127, 127, 127, 127, 202, 202, 202, 202, 221, 221, 221, 221, 247, 247, 247, 247, 303, 303, 303, 303, 337, 337, 337, 337, 385, 385, 385, 385, 419, 419, 419, 419, 423, 423, 423, 423, 471, 471, 471, 471, 501, 501, 501, 501, 564, 564, 564, 564, 655, 655, 655, 655]}, "dispersion_cm-1": {"(ζ, 0, 0)": {"ζ = 0": [0, 0, 0, 78, 99, 99, 109, 110, 110, 112, 114, 126, 154, 160, 173, 192, 217, 220, 221, 250, 254, 255, 281, 293, 295, 299, 300, 320, 328, 340, 346, 350, 359, 371, 384, 385, 393, 396, 413, 432, 446, 449, 454, 470, 470, 472, 479, 481, 495, 498, 513, 516, 518, 553, 554, 565, 606, 670, 671, 705], "ζ = 1/4*": [48, 54, 76, 90, 91, 96, 96, 106, 107, 123, 127, 130, 145, 156, 192, 197, 219, 221, 231, 242, 256, 272, 281, 292, 292, 295, 303, 310, 324, 346, 351, 354, 357, 374, 378, 382, 390, 397, 399, 428, 439, 449, 462, 463, 469, 471, 471, 478, 500, 510, 511, 520, 524, 545, 560, 561, 620, 668, 675, 699], "ζ = 1/2": [66, 66, 79, 79, 92, 92, 104, 104, 120, 120, 136, 136, 149, 149, 218, 218, 224, 224, 239, 239, 256, 256, 283, 283, 300, 300, 307, 307, 330, 330, 342, 342, 372, 372, 383, 383, 384, 384, 415, 415, 446, 446, 451, 451, 471, 471, 472, 472, 504, 504, 520, 520, 548, 548, 550, 550, 651, 651, 686, 686]}, "(0, ζ, 0)": {"ζ = 0": [0, 0, 0, 78, 96, 99, 110, 110, 112, 114, 126, 154, 160, 162, 173, 192, 199, 220, 221, 242, 250, 255, 291, 293, 295, 300, 318, 320, 328, 340, 346, 347, 359, 363, 377, 384, 385, 396, 432, 446, 446, 449, 454, 462, 470, 472, 476, 481, 498, 508, 513, 516, 518, 553, 554, 570, 606, 645, 670, 671], "ζ = 1/4*": [35, 40, 54, 79, 83, 99, 101, 108, 118, 121, 125, 147, 155, 165, 173, 195, 199, 225, 236, 236, 250, 254, 277, 291, 294, 311, 315, 316, 328, 341, 344, 345, 362, 365, 375, 380, 392, 402, 428, 436, 438, 446, 454, 457, 474, 480, 481, 493, 495, 509, 516, 518, 519, 551, 551, 556, 617, 642, 671, 671], "ζ = 1/2": [67, 67, 70, 70, 78, 78, 106, 106, 124, 124, 137, 137, 149, 149, 185, 185, 218, 218, 237, 237, 261, 261, 270, 270, 304, 304, 314, 314, 332, 332, 344, 344, 370, 370, 372, 372, 406, 406, 419, 419, 448, 448, 450, 450, 477, 477, 488, 488, 509, 509, 520, 520, 532, 532, 548, 548, 633, 633, 672, 672]}, "(0, 0, ζ)": {"ζ = 0": [0, 0, 0, 78, 96, 99, 109, 110, 110, 114, 114, 126, 154, 160, 192, 199, 210, 220, 221, 242, 250, 255, 281, 291, 295, 300, 320, 328, 328, 340, 347, 348, 350, 359, 377, 385, 393, 396, 424, 432, 446, 449, 454, 470, 470, 472, 479, 481, 498, 508, 512, 516, 518, 532, 553, 570, 606, 670, 671, 696], "ζ = 1/4*": [48, 50, 76, 85, 91, 96, 98, 102, 108, 109, 121, 125, 154, 173, 188, 201, 206, 216, 231, 233, 252, 267, 284, 289, 294, 297, 302, 318, 340, 344, 351, 354, 356, 368, 370, 385, 385, 398, 410, 429, 438, 439, 444, 464, 467, 469, 470, 487, 493, 494, 503, 504, 542, 549, 552, 584, 628, 669, 670, 690], "ζ = 1/2": [59, 59, 80, 80, 90, 90, 92, 92, 114, 114, 144, 144, 152, 152, 200, 200, 216, 216, 235, 235, 258, 258, 282, 282, 298, 298, 308, 308, 333, 333, 346, 346, 370, 370, 382, 382, 384, 384, 421, 421, 433, 433, 453, 453, 453, 453, 477, 477, 494, 494, 497, 497, 553, 553, 579, 579, 657, 657, 676, 676]}}, "density_of_states": {"bin_width_cm-1": 40, "percent_of_modes": [0, 4, 11, 5, 4, 7, 7, 7, 7, 8, 8, 9, 8, 5, 2, 1, 6, 0]}, "mean_frequency_cm-1": 335, "mean_frequency_by_element_cm-1": {"Ho": 128, "Sc": 306, "O": 414}, "debye_temperature_of_the_mean_frequency_K": 643, "widest_gap_cm-1": 13, "branch_groups": [{"branches": 56, "range_cm-1": [0, 593], "kinetic_energy_percent": {"O": 58, "Ho": 21, "Sc": 21}}, {"branches": 4, "range_cm-1": [606, 705], "kinetic_energy_percent": {"O": 92}}], "zero_point_energy_meV_per_atom": 62.3, "vibrational_free_energy_meV_per_atom": {"50 K": 62, "100 K": 60, "200 K": 51, "298 K": 34, "600 K": -56, "1000 K": -231}, "vibrational_entropy_J_per_K_mol_atoms": {"50 K": 1.6, "100 K": 5.2, "200 K": 13.3, "298 K": 20.4, "600 K": 35.6, "1000 K": 47.8}, "isochoric_heat_capacity_J_per_K_mol_atoms": {"50 K": 3.2, "100 K": 7.9, "200 K": 15.6, "298 K": 19.6, "600 K": 23.4, "1000 K": 24.3}, "isochoric_specific_heat_at_298_K_J_per_g_K": 0.38, "mean_on_site_force_constant_N_per_m": {"Ho": 229, "Sc": 282, "O": 181}, "rms_displacement_along_one_axis_at_298_K_Å": {"Ho": 0.072, "Sc": 0.063, "O": 0.083}, "rms_displacement_along_one_axis_at_0_K_Å": {"Ho": 0.032, "Sc": 0.039, "O": 0.056}, "rms_displacement_by_axis_at_298_K_Å": {"Ho": {"a": 0.061, "b": 0.083, "c": 0.07}, "Sc": {"a": 0.061, "b": 0.064, "c": 0.063}, "O": {"a": 0.076, "b": 0.092, "c": 0.079}}}, "ground_state": {"method": "r²SCAN", "program": "our DFT code", "energy_above_hull_meV_per_atom": 21, "magnetic_order_without_4f_moments": "none"}, "notes_on_the_results": {"notes": ["The zone's boundary is listed only where a wave doubles the cell. The softest mode there has 73% of its kinetic energy on Ho and 20% on O, and moves the atoms mostly along b. O moves furthest.", "The remaining notes are on the crystal's structure and ground state.", "Only estimates put some other structures of this formula higher, so one may still be lower. They rest on stored DFT results in VASP's r²SCAN, shifted by a fit to the scale of our DFT code's r²SCAN. Only the shift depends on structures that a learned potential relaxed."]}, "run_times": {"this_property": ["Our DFT code, r²SCAN single point, 38 runs: from 13 s (20 atoms, 64 k-points) to 4.1 min (40 atoms, 32 k-points) on 4 vCPUs, summing to 44 min.", "Our DFT code, r²SCAN single point, 43 runs: from 9 s (20 atoms, 64 k-points) to 61 s (40 atoms, 32 k-points) on 16 vCPUs, summing to 15 min.", "Our DFT code, r²SCAN DFPT permittivity and Born charges with their ground state (20 atoms, 36 k-points, 144-point k-mesh for the field's response in a reduced basis): 2.0 min on 16 vCPUs (Intel Xeon).", "phonopy, phonon spectrum and thermal properties from given force constants (20 atoms): 8 s on 4 vCPUs (Intel Xeon).", "phonopy, phonon density of states from given force constants (20 atoms): 2 s on 4 vCPUs (Intel Xeon).", "phonopy, phonon dispersion from given force constants (20 atoms): 2 s on 4 vCPUs (Intel Xeon).", "Together these used 7.5 vCPU-hours."]}}